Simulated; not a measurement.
{"formula": "Sr2CaBN3", "space_group": "P4/mmm", "property": "point defect", "of": {"defect": "interstitial H"}, "method": {"name": "HSE06 supercell at one k-point, with the atoms held where r²SCAN left them after a search in PBEsol, and corrected for its size", "program": "VASP 6.6.1, with our DFT code for the band gap and the permittivities, and pydefect 0.10.1 for the correction", "known_error": "Hydrogen's levels were 0.09 eV from measured ones on average in eight semiconductors."}, "notes": ["Charges from +1 to −1 were calculated, in a supercell of 56 atoms whose images lie 10.5 Å apart. There, at one mean-value k-point, away from Γ, VASP relaxed twelve defect structures with PBEsol, and then, with r²SCAN, the best at each charge that the defect held. A relaxation stops, often at its first step in the second functional, once it is predicted to gain under 4 meV more in the first or 8 meV in the second, and that gain is counted. One that runs out of steps may have up to 50 meV left. The size correction (after Kumagai and Oba) uses a static permittivity of 24 to 124 by axis.", "Only its likeliest places were calculated, so a lower one may have been missed. Only the nearest neighbours are listed, so longer bonds may be left out.", "A shallow level's depth isn't the hybrid's own, since the model takes its mass and permittivity from the study in r²SCAN.", "The remaining notes are on the crystal's structure and ground state.", "The gap in r²SCAN is typically 20 to 30% too narrow, by our tests."], "values": {"host_band_gap_eV": 1.7, "stable_charges": [1, 0], "transition_levels": [{"charges": "+1/0", "above_valence_band_eV": 1.7, "below_conduction_band_eV": 0.0, "kind": "shallow donor"}]}, "structure": {"cell": {"a": 3.716, "c": 8.379}, "sites": [["Sr", "2g", 0, 0, 0.2849], ["Ca", "1c", 0.5, 0.5, 0], ["B", "1d", 0.5, 0.5, 0.5], ["N", "1a", 0, 0, 0], ["N", "2h", 0.5, 0.5, 0.3392]], "relaxed_in": "r²SCAN", "starting_structure": "a calculated one, made by putting other elements into a structure from the Materials Project or the Crystallography Open Database and relaxing it with the learned potential PET-OMat"}, "ground_state": {"method": "r²SCAN", "program": "our DFT code", "energy_above_hull_meV_per_atom": 18, "magnetic_order": "none"}, "notes_on_the_results": {"notes": ["VASP then ran HSE06 on two of the defect's structures and on the perfect cell, with the atoms held. Those are the states that were stable in r²SCAN or might become so, and the hybrid hasn't tested any other charge. The valence-band top is the perfect cell's highest level, moved by r²SCAN's step from its k-point to the true top, and the gap of 1.7 eV is HSE06's by our DFT code.", "As the Fermi level rises through the gap, the defect's charge goes from +1 to 0. (+1/0) is shallow: no deeper state of its electron was found, and a hydrogen-like model with a calculated band mass of 0.34 free-electron masses binds it by under 0.01 eV. No negative state was found to be stable in the gap (though the crossing (+1/−1) lies only 0.01 eV inside the conduction band).", "Counting from the valence-band top, the study from r²SCAN's energies, in the same gap, has (+1/−1) at 1.65 eV.", "At a charge of +1, it has 1 N at 1.04 Å."]}, "run_times": {"this_property": ["Our DFT code, r²SCAN single point (7 atoms, 72 k-points): 5 s on 4 vCPUs (AMD EPYC).", "Our DFT code, HSE06 single point with band energies (7 atoms, 128 k-points, bands at 1 k-point): 24 s on 16 vCPUs (AMD EPYC).", "Our DFT code, r²SCAN single point with band energies (7 atoms, 216 k-points, bands at 4 k-points): 5 s on 4 vCPUs (AMD EPYC).", "Our DFT code, r²SCAN DFPT Γ-point phonons, permittivity and Born charges with their ground state (7 atoms, 196 k-points, further k-points of its own for the field's response): 16 s on 16 vCPUs (AMD EPYC).", "Our DFT code, r²SCAN DFPT Γ-point phonons with their ground state (7 atoms, 768 k-points): 27 s on 16 vCPUs (AMD EPYC).", "pydefect, finite-size charge corrections, 14 runs: 2 to 3 s each on 4 vCPUs, summing to 37 s.", "Its runs, timed or not, include those on the perfect crystal, and the semilocal search for the defect's structures."]}}